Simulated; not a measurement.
{"formula": "RbTlSe3", "space_group": "Cmc2_1", "property": "electric field gradients and quadrupole couplings", "method": {"name": "r²SCAN+rVV10", "program": "dft", "known_error": "In our tests on 74 crystals, 83 quadrupole couplings of various elements lay typically 10% from the measured ones, and within 25% four times in five, though small ones can be far off."}, "notes": ["The gradients are for atoms at rest. Vzz is the tensor's principal value of largest size. A coupling is the size of eQVzz/h, for the isotope's tabulated quadrupole moment Q (Stone, IAEA, INDC(NDS)-0833, 2021). A site's number counts its element's sites in the structure's order.", "Spin–orbit coupling is left out, which can move the gradients at and beside Tl. In our tests it moved some heavy elements' by next to nothing, and Bi's in Bi₂Se₃ by over half.", "We haven't compared a gradient at Tl with measurement, so the known error doesn't cover it.", "The remaining notes are on the crystal's structure and ground state.", "Without spin–orbit coupling, a narrow gap in r²SCAN+rVV10 of a compound of Sb, Te, Hg or Tl can be too wide as well as too narrow."], "caution": "Some of these results are doubtful; see the notes after them.", "values": {"sites": {"Rb": {"Vzz_1e21_V_per_m2": 1.52, "asymmetry": 0.41, "Vzz_axis": "towards a neighbouring Se", "isotope": "87Rb", "quadrupole_coupling_size_MHz": 4.92, "highest_NQR_line_MHz": 2.53}, "Tl": {"Vzz_1e21_V_per_m2": -7.65, "asymmetry": 0.88}, "Se1": {"Vzz_1e21_V_per_m2": -59.9, "asymmetry": 0.3}, "Se2": {"Vzz_1e21_V_per_m2": 54.5, "asymmetry": 0.13}}}, "structure": {"cell": {"a": 7.549, "b": 10.608, "c": 7.731}, "sites": [["Rb", "4a", 0, 0.0711, 0], ["Tl", "4a", 0, 0.4001, 0.217], ["Se", "4a", 0, 0.2848, 0.658], ["Se", "8b", 0.2451, 0.3265, 0.8444]], "relaxed_in": "r²SCAN+rVV10", "starting_structure": "a calculated one, made by putting other elements into a structure from the Materials Project or the Crystallography Open Database and relaxing it with the learned potential PET-OMat"}, "ground_state": {"method": "r²SCAN+rVV10", "program": "dft", "energy_above_hull_meV_per_atom": 39, "magnetic_order": "none"}, "notes_on_the_results": {"notes": ["Where the asymmetry is near 1, Vzz's sign and axis say little."]}, "run_times": {"this_property": ["r²SCAN+rVV10 single point with electric field gradients (10 atoms, 128 k-points): 51 s on 4 vCPUs (Intel Xeon)."]}}